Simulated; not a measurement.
{"formula": "Li2TaN2F", "space_group": "Pmmn", "property": "effective masses", "method": {"name": "r²SCAN without spin–orbit coupling or phonons, as the bare bands' conductivity masses, averaged over each edge's carriers at 300 K", "program": "The DFT code and BoltzTraP2 26.3.1", "known_error": "In our tests against HSE06 with spin–orbit coupling, r²SCAN's mean masses were 8% off for the electrons of 12 semiconductors and 13% off for the holes of nine, which were mostly too light."}, "notes": ["A carrier's mass is the harmonic mean over directions.", "The distance to the next band is the least at one k-point, among the states within 0.1 eV of the edge.", "Spin–orbit coupling on its heavy atoms can change the masses markedly.", "Values are capped at 50 mₑ. A heavier mass is only rough, and the interpolation's noise can make it far too light.", "Coordinates of k are in the reciprocal axes of the conventional cell.", "The remaining notes are on the crystal's structure and ground state.", "The gap in r²SCAN is typically 20 to 30% too narrow, by our tests."], "caution": "Some of these results are doubtful; see the notes after them.", "structure": {"origin_choice": 2, "cell": {"a": 3.071, "b": 4.082, "c": 9.319}, "sites": [["Li", "2a", 0.25, 0.25, 0.079], ["Li", "2a", 0.25, 0.25, 0.7867], ["Ta", "2a", 0.25, 0.25, 0.3922], ["N", "2b", 0.25, 0.75, 0.4334], ["N", "2b", 0.25, 0.75, 0.7422], ["F", "2b", 0.25, 0.75, 0.0716]], "relaxed_in": "r²SCAN", "starting_structure": "a calculated one, made by putting other elements into a structure from the Materials Project or the Crystallography Open Database and relaxing it with the learned potential PET-OMat"}, "values": {"electron_mass_mₑ": 0.69, "electron_masses_by_direction_mₑ": {"along b": 0.27, "along a": 1.5, "along c": "over 50"}, "electron_density_of_states_mass_mₑ": 4.7, "effective_density_of_conduction_states_at_300_K_per_cm3": 2.5e+20, "conduction_bottom_at": "Γ", "distance_to_the_next_conduction_band_eV": 0.0, "hole_mass_mₑ": 0.43, "hole_masses_by_direction_mₑ": {"along a": 0.25, "along b": 0.33, "along c": "over 50"}, "hole_density_of_states_mass_mₑ": 1.1, "effective_density_of_valence_states_at_300_K_per_cm3": 3e+19, "valence_top_at": "zone-boundary point k = (0, 0, 0.5)", "distance_to_the_next_valence_band_eV": 0.48}, "ground_state": {"method": "r²SCAN", "program": "dft", "energy_above_hull_meV_per_atom": 26, "magnetic_order": "none"}, "notes_on_the_results": {"notes": ["The conduction band comes within 0.02 eV of its bottom at the zone-boundary point k = (0, 0, 0.5) too.", "Electrons, whose edge lies at Γ: 0.27 mₑ along b, 1.54 along a and 190 along c, with a harmonic mean of 0.69. Their band comes within 0.02 eV of that edge at the zone-boundary point k = (0, 0, 0.5), where the gap counts as direct. Their density-of-states mass, with all bands and valleys, is 4.65 mₑ. At the edge's own wavevector, the next band lies 0.32 eV higher. Among the states within 0.1 eV of the edge, that vertical distance falls to zero.", "Holes, whose edge lies at the zone-boundary point k = (0, 0, 0.5): 0.25 mₑ along a, 0.33 along b and 1600 along c, with a harmonic mean of 0.43. Their density-of-states mass, with all bands and valleys, is 1.13 mₑ. At the edge's own wavevector, the next band lies 0.56 eV lower. Among the states within 0.1 eV of the edge, that vertical distance falls to about 0.48 eV.", "HSE06 puts the conduction bottom near k = (0.43, 0.19, 0.47), so the electrons' masses may differ from these.", "With spin–orbit coupling the conduction bottom is at a point near k = (0.46, 0.19, 0.49), so the electrons' masses may differ from these."]}, "run_times": {"this_property": ["r²SCAN single point with band energies, 3 runs (12 atoms, 72 k-points): from 7 s (bands at 2 k-points) to 15 s (bands at 80 k-points) on 4 vCPUs (Intel Xeon), summing to 32 s.", "r²SCAN single point with band energies, 4 runs (12 atoms, 72 k-points): from 7 s (bands at 320 k-points) to 12 s (bands at 255 k-points) on 16 vCPUs, summing to 36 s.", "BoltzTraP2, band interpolation and Boltzmann transport (12 atoms, 3 bands, 680 irreducible k-points): 28 s on 4 vCPUs (AMD EPYC).", "Together these used 14 vCPU-minutes."]}}